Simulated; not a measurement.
{"formula": "Bi2SeS2", "space_group": "Immm", "property": "surface energy and band edges", "of": {"face": "(1 0 1)", "termination": "Bi, with S at 0.12 Å beneath it as cut"}, "method": {"name": "r²SCAN+rVV10 on a slab, with HSE06 for the band edges that are marked so", "program": "dft", "known_error": "In our tests on ten faces, ionisation energies were on average 0.4 eV off in HSE06 and 0.8 in r²SCAN, and up to 1.1 and 1.7 too low (MgO), and seven faces' affinities 0.3 and 0.4 eV off on average, and up to 0.9 and 1.2; the surface energy is untested."}, "notes": ["The cut breaks 5.3 Bi–S (2.80 Å) and 5.3 Bi–Se (2.92 Å) bonds per nm², for the two new faces together.", "The slab is bare and stoichiometric. A learned potential (PET-OMat) chose its cut and starting positions, from which r²SCAN+rVV10 relaxed it, with its middle held. A reconstruction may have been missed.", "The remaining notes are on the crystal's structure and ground state.", "The ground state's two gaps alone don't show whether spin–orbit coupling has inverted the bands.", "Without spin–orbit coupling, the gap in r²SCAN+rVV10 of a compound of Pb, Bi or Po can be far wider than the real one, as it is in PbTe and Bi₂Te₃.", "With spin–orbit coupling a gap in r²SCAN+rVV10 is usually too narrow, unless the bands are inverted, so it needn't be nearer the real one than the gap without."], "caution": "Some of these results are doubtful; see the notes after them.", "structure": {"cell": {"a": 4.083, "b": 5.559, "c": 12.976}, "sites": [["Bi", "4i", 0, 0, 0.1607], ["Se", "2b", 0, 0.5, 0.5], ["S", "4j", 0.5, 0, 0.3082]], "relaxed_in": "r²SCAN+rVV10", "starting_structure": "a calculated one from the Alexandria database", "slab": {"atoms": 30, "thickness_A": 23.4, "surface_cell": {"a": 5.56, "b": 7.35, "gamma": 112.2}}}, "values": {"surface_energy_J_per_m2": 0.43, "ionisation_energy_eV": 4.92, "electron_affinity_eV": 3.88, "ionisation_energy_hse06_eV": 5.04, "electron_affinity_hse06_eV": 3.79, "gap_at_face_eV": 1.05, "tensile_surface_stress_averaged_over_directions_N_per_m": 0.1, "outer_atoms_move_out_from_slab_middle_A": {"Bi": -0.25}}, "ground_state": {"method": "r²SCAN+rVV10", "program": "dft", "energy_above_hull_meV_per_atom": 81, "magnetic_order": "none"}, "notes_on_the_results": {"notes": ["The final run leaves forces of up to 0.35 eV/Å, so the slab isn't fully relaxed.", "The values leave out spin–orbit coupling, which takes the crystal's gap from 1.05 to 0.32 eV, and can move both band edges. If it inverts the bands, the real face may have states that cross the gap.", "Another cut of this face gives 0.46 J/m².", "The remaining notes are on the crystal's structure and ground state.", "Another structure of this formula, one built by analogy with a form of Bi₂Te₂Se, in space group R-3m, lies 39 meV per atom below the crystal."]}, "run_times": {"this_property": ["The learned potential PET-OMat, first guess at the structure, which DFT may not use (5 atoms): 6 s on 4 vCPUs (AMD EPYC).", "The learned potential PET-OMat, screening and relaxations of candidate slabs, 3 runs (at most 128 atoms): from 34 s (1 face) to 1.9 min (14 faces) on 16 vCPUs, summing to 3.1 min.", "r²SCAN+rVV10 relaxation in a fixed cell, 8 runs (cell with vacuum): from 18 s (20 atoms, 9 k-points, 6 steps) to 2.0 min (40 atoms, 8 k-points, 9 steps) on 16 vCPUs (Intel Xeon), summing to 6.1 min.", "r²SCAN+rVV10 single point, 9 runs: from 6 s (5 atoms, 75 k-points) to 26 s (20 atoms, 15 k-points, cell with vacuum) on 4 vCPUs (Intel Xeon), summing to 2.3 min.", "r²SCAN+rVV10 single point, 7 runs (cell with vacuum): from 12 s (40 atoms, 3 k-points) to 54 s (40 atoms, 8 k-points) on 16 vCPUs (Intel Xeon), summing to 3.0 min.", "r²SCAN+rVV10 single point with band energies, 4 runs (cell with vacuum): from 28 s (20 atoms, 15 k-points, bands at 32 k-points) to 2.0 min (60 atoms, 8 k-points, bands at 18 k-points) on 16 vCPUs (Intel Xeon), summing to 4.1 min.", "r²SCAN+rVV10 single point with band energies, 2 runs (5 atoms, bands at 1 k-point): 5 s (48 k-points) and 7 s (135 k-points) on 4 vCPUs (Intel Xeon).", "HSE06 single point with band energies (5 atoms, 135 k-points, bands at 8 k-points): 11 s on 16 vCPUs (Intel Xeon).", "HSE06 single point, 4 runs (cell with vacuum): from 24 s (30 atoms, 3 k-points) to 2.3 min (40 atoms, 3 k-points) on 16 vCPUs (Intel Xeon), summing to 3.8 min.", "Together these used 5.6 vCPU-hours.", "These runs were for 4 cuts of its faces together."]}}